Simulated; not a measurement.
{"formula": "Sc6Ga2ON", "space_group": "Fm-3m", "property": "plasma frequency and Fermi velocity", "method": {"name": "r²SCAN", "program": "The DFT code and BoltzTraP2 26.3.1", "known_error": "In our tests on 28 metals, its plasma frequencies missed the measured ones by 13% in the median and were mostly too high, most of all in the magnets Fe and FeSn, at 1.7 and 2.6 times the measured."}, "notes": ["BoltzTraP2 interpolated the bands from 120 irreducible k-points. The sums over the Fermi surface are at 300 K, without spin–orbit coupling. The plasma frequency is Drude's, unscreened. All electrons are taken to have one mean free path λ, which isn't calculated. Correlations that make electrons heavier are left out."], "values": {"plasma_frequency_eV": 3.14, "rms_fermi_velocity_1e5_m_per_s": 3.35, "resistivity_times_mean_free_path_1e-16_ohm_m2": 17.6}, "structure": {"cell": {"a": 8.706}, "sites": [["Sc", "24e", 0.2521, 0, 0], ["Ga", "8c", 0.25, 0.25, 0.25], ["O", "4a", 0, 0, 0], ["N", "4b", 0.5, 0.5, 0.5]], "relaxed_in": "r²SCAN", "starting_structure": "a calculated one from the Alexandria database"}, "ground_state": {"method": "r²SCAN", "program": "dft", "energy_above_hull_meV_per_atom": 0, "magnetic_order": "none"}, "notes_on_the_results": {"notes": ["On their own k-mesh, these sums have 0.55 states per eV and atom at the Fermi level."]}, "run_times": {"this_property": ["r²SCAN single point with band energies, 3 runs (10 atoms, 7×7×7 k-mesh): from 7 s (bands at 22 k-points) to 17 s (bands at 120 k-points) on 4 vCPUs (AMD EPYC), summing to 35 s.", "r²SCAN single point with band energies, 2 runs (10 atoms, 7×7×7 k-mesh, bands at 320 k-points): 13 s each on 16 vCPUs (AMD EPYC).", "BoltzTraP2, band interpolation and Boltzmann transport, 3 runs (10 atoms, 5 bands): from 3 s (22 irreducible k-points) to 4 s (120 irreducible k-points) on 4 vCPUs (AMD EPYC), summing to 10 s.", "Together these used 9.9 vCPU-minutes."]}}